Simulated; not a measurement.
{"formula": "Pd8Te2S", "space_group": "C2/m", "property": "band gap", "method": {"name": "HSE06, without phonons or spin–orbit coupling, but for the values that name the coupling", "program": "dft", "known_error": "In our tests HSE06 closed several narrow gaps, of up to 0.3 eV, and an optical one of 0.75 eV. A zero can also be false where the real crystal has a lower symmetry."}, "notes": ["The calculation keeps the crystal's symmetry, so it could miss a gap that needs orbitals or charges to order, or atoms to pair."], "structure": {"cell": {"a": 14.135, "b": 4.278, "c": 6.676, "beta": 114.05}, "sites": [["Pd", "4i", 0.0812, 0, 0.4098], ["Pd", "4i", 0.1708, 0, 0.9596], ["Pd", "4i", 0.3026, 0, 0.7055], ["Pd", "4i", 0.4678, 0, 0.1648], ["Te", "4i", 0.3336, 0, 0.3389], ["S", "2a", 0, 0, 0]], "relaxed_in": "r²SCAN", "starting_structure": "a calculated one from the Alexandria database"}, "values": {"band_gap_eV": 0.0, "band_gap_with_spin_orbit_eV": 0.0}, "ground_state": {"method": "r²SCAN", "program": "dft", "energy_above_hull_meV_per_atom": 82, "band_gap_eV": 0.0, "band_gap_with_spin_orbit_eV": 0.0, "magnetic_order": "none"}, "notes_on_the_results": {"notes": ["When HSE06 is made self-consistent with spin–orbit coupling, there is still no gap."]}, "run_times": {"this_property": ["HSE06 single point with band energies (11 atoms, 80 k-points, bands at 7 k-points): 63 s on 16 vCPUs (Intel Xeon).", "HSE06 single point (11 atoms, 80 k-points): 13 s on 16 vCPUs (AMD EPYC).", "r²SCAN+SOC single point with band energies (11 atoms, 160 k-points, with a search for the band edges over many further k-points): 50 s on 16 vCPUs (Intel Xeon).", "HSE06+SOC single point with band energies (11 atoms, 80 k-points, bands at 3 k-points): 7.7 min on 32 vCPUs (Intel Xeon).", "Together these used 4.7 vCPU-hours."]}}